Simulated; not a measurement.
{"step": "Ni(EtCp)* → Ni* + (EtCp)*", "abbreviations": {"EtCp": "ethylcyclopentadienyl, C7H9"}, "face": "Ni(111)", "about": "Part of a network of reactions for the thermal atomic layer deposition of Ni on itself. The slab was cut from the crystal at rev-vdW-DF2's lattice (a = 3.497 Å), and is 6.1 Å thick, with its lowest 50% of atoms held. It's a magnet in rev-vdW-DF2, with up to 0.7 μB on an atom, and the learned potentials that proposed its structures take no spin. In rev-vdW-DF2's tests of this slab with Cl, CO and an adatom, a finer k-mesh than the energies' moved an energy of adsorption by up to 0.01 eV (0.8%), a wider cell (where the site was the same) by 0.007 eV (0.4%), and more held layers by 0.01 eV (0.6%), where the percentages are of those energies' mean size. r²SCAN+rVV10 makes the clean slab a stronger magnet than rev-vdW-DF2 does (0.81 μB an atom against 0.65), and can stand apart on it: counted from CH₄ and H₂, it puts a C atom 0.48 eV higher, against at most 0.13 on the pure metals without spin.", "method": "Plane-wave PAW DFT in our DFT code. rev-vdW-DF2 made the structures and vibrations, from starts that learned potentials proposed, and r²SCAN+rVV10, optB88-vdW and RPBE are single points on those structures. optB88-vdW is close kin to rev-vdW-DF2, so their agreement shows little, and RPBE has no dispersion, so it binds large fragments too weakly. A star marks what is adsorbed. Each fragment is alone in its cell on a clean face, where a film that grows is crowded and rough. Energies are electronic, with no zero-point energy unless they say so. The slab is Ni64, with its lowest 32 atoms held, in a cell of 0.85 nm² by 25 Å, with a dipole correction. Its k-mesh is 2×2 shifted for structures and 3×3 shifted for energies, which are extrapolated from a Gaussian smearing of 0.2 eV. Each energy had a search for lower electronic states. rev-vdW-DF2's also tested for a magnet, and the other methods have spin only where it found one. Wavenumbers are with the slab held still, so by the reduced mass the stretch of a bond to one of its atoms is too low, by up to about half where that atom is much the lighter. Reactants and products are each at their lowest found, and apart, from runs that aren't among those timed here. Atoms count as bonded within 1.22 times the sum of their covalent radii plus 0.1 Å, and hollows of different stacking aren't told apart.", "search": "The learned potential PET-MAD began 32 scans, and refined the lowest. Another learned potential climbed from 32 copies of the lowest tops. DFT tried 2 of the lowest paths, and a lower one may exist. Moves between sites and conformers are taken to be faster than the step. One calculator jumped between all these structures, which is the likely cause of any warning on its trajectory's energy.", "known_errors": ["Against 15 barriers of small molecules on Ru, Rh, Ir and NiAl, derived from measurements (three are those of functionals that match molecular beams, one of them RPBE), the mean absolute error was 0.41 eV (46% of the mean size) in rev-vdW-DF2, 0.50 (55%) in r²SCAN+rVV10, 0.35 (39%) in optB88-vdW and 0.16 (18%) in RPBE. On average rev-vdW-DF2 put the 7 from the gas 0.56 eV (77%) too low, the 5 splittings on the surface 0.29 eV (31%) too low and the 3 recombinations 0.28 eV (22%) too high. In rev-vdW-DF2, 29 differences between them of over 0.2 eV (0.87 on average) were 58% off, and 86% had the right sign. So rev-vdW-DF2 missed our pass mark (0.2 eV and 25%, with differences under 50% off and 85% right in sign). RPBE met it. Trends between faces are barely tested. No measured case had a halogen, a precursor or a large ligand, or was on Mo or a silicide.", "In all 26 whole reactions that were checked against tabulated enthalpies (of metal halides, carbonyls and RuO₄), all four methods put the way from the gaseous precursor to the film too far uphill, by a mean 1.6 to 1.9 eV a molecule (47% to 57% of the mean size). Their spread doesn't show this error, and how it's shared among the steps is unknown.", "A random 162 steps were searched again on PET-MAD alone, about three times as hard and from another seed. In rev-vdW-DF2 its top was over 0.1 eV lower (about 14% of a typical barrier) in 24, and that much higher in 11. Only 10 of the lower ones were converged saddles that lead to the products, and those were at most 0.5 eV lower.", "As a test of the program alone, VASP made r²SCAN+rVV10 single points on the same structures for 1099 steps of smaller fragments without spin. Its barriers differed from our DFT code's by a mean 0.004 eV (0.6% of their mean size), and by at most 0.03."], "outcome": "The top is a saddle that was converged on DFT's forces, with a negative curvature along its mode. DFT relaxations from its two sides gave the structures before and after it. Those could stop at 0.05 eV/Å, so either may be a shelf and no true minimum. It's the highest point of a path of several stages, not all of which DFT followed.", "top_above_the_reactants_eV": {"rev-vdW-DF2": 0.63, "r²SCAN+rVV10": 0.67, "optB88-vdW": 0.71, "RPBE": 1.39, "range": "0.76 eV, 89% of their mean size (0.08 eV without RPBE)"}, "reaction_energy_eV": {"rev-vdW-DF2": 0.25, "r²SCAN+rVV10": 0.35, "optB88-vdW": 0.36, "RPBE": 0.85, "range": "0.60 eV, 133% of their mean size (0.11 eV without RPBE)", "signs": "agree"}, "rates": {"about": "By transition-state theory, at kT/h over the highest in free energy of the top and the two sides, with no tunnelling, diffusion or count of equivalent paths. Where two fragments meet, a constant is per site, and is to be multiplied by both coverages. The adsorbate's atoms vibrate harmonically on a rigid slab, with imaginary modes and those under 50 cm⁻¹ raised to that, which understates the entropy of what is loosely bound.", "°C": [200, 300, 400], "forward": {"rev-vdW-DF2_zero_point_change_to_the_top_eV": -0.1, "rev-vdW-DF2_prefactor_over_the_top_at_300_°C_per_s": "1.0e+12", "log10_rate_constant_per_s": {"rev-vdW-DF2": [6.3, 7.4, 8.1], "r²SCAN+rVV10": [5.8, 6.9, 7.7], "optB88-vdW": [5.4, 6.6, 7.4], "RPBE": [-1.8, 0.6, 2.4], "range": [8.1, 6.8, 5.7], "range_without_RPBE": [0.9, 0.8, 0.7]}}, "backward": {"rev-vdW-DF2_zero_point_change_to_the_top_eV": -0.05, "rev-vdW-DF2_prefactor_over_the_top_at_300_°C_per_s": "2.3e+12", "log10_rate_constant_per_s": {"rev-vdW-DF2": [8.8, 9.5, 9.9], "r²SCAN+rVV10": [9.3, 9.9, 10.3], "optB88-vdW": [9.1, 9.6, 10.1], "RPBE": [7.0, 8.0, 8.6], "range": [2.3, 1.9, 1.7], "range_without_RPBE": [0.5, 0.4, 0.4]}}}, "in_rev-vdW-DF2": {"apart": {"Ni(EtCp)*": "Ni to 3 Ni", "Ni*": "Ni to 3 Ni", "(EtCp)*": "C to 1 Ni (×5)"}, "along_the_path": {"before": {"eV_against_the_top_on_the_structures_mesh": -0.22, "parting_Ni1–C16_Å": 1.94, "bonded": "Ni to 4 Ni; C to 1 Ni (×5)"}, "top": {"eV_against_the_top_on_the_structures_mesh": 0.0, "parting_Ni1–C16_Å": 2.78, "bonded": "Ni to 3 Ni; C to 1 Ni (×5)"}, "after": {"eV_against_the_top_on_the_structures_mesh": -0.17, "parting_Ni1–C16_Å": 3.84, "bonded": "Ni to 3 Ni; C to 1 Ni (×5)"}}, "at_the_top": {"bonds_to_the_slab_Å": {"Ni1–Ni(s)": [2.27, 2.29, 2.29], "C9–Ni(s)": [2.17], "C10–Ni(s)": [2.02], "C12–Ni(s)": [2.12], "C14–Ni(s)": [1.98], "C16–Ni(s)": [2.07]}, "own_bonds_Å": {"C2–C6": 1.52, "C6–C9": 1.52, "C9–C10": 1.47, "C10–C12": 1.45, "C12–C14": 1.47, "C9–C16": 1.44, "C14–C16": 1.47}, "bader_charge_e": -0.3, "bader_charges_e": {"Ni1": 0.06, "C2": 0.01, "C6": 0.06, "C9": -0.09, "C10": -0.12, "C12": -0.14, "C14": -0.11, "C16": -0.12}, "work_function_eV": {"clean": 5.33, "with_it": 3.95}, "d_band_centre_of_the_bonded_atoms_when_clean_eV": -1.46, "moment_of_the_cell_μB": {"clean": 41.45, "with_it": 40.91}, "largest_move_of_a_slab_atom_Å": 0.29, "wavenumbers_cm-1": "59 65 75 89 100 110 138 211 218 221 271 293 359 411 550 570 598 724 740 747 756 797 852 869 929 960 965 1005 1033 1049 1113 1165 1236 1245 1271 1284 1316 1357 1359 1412 1427 1438 2848 2867 2884 2918 2972 3006 3026 3050 3079", "structure_Å": "Ni1 0.00 0.00 1.74; C2 3.38 -4.31 3.26; H3 3.65 -4.78 2.29; H4 2.81 -5.05 3.84; H5 4.32 -4.11 3.80; C6 2.56 -3.05 3.05; H7 1.59 -3.30 2.59; H8 2.32 -2.61 4.04; C9 3.23 -1.95 2.24; C10 4.68 -1.80 2.09; H11 5.39 -2.55 2.46; C12 5.00 -0.39 1.97; H13 5.96 0.04 2.26; C14 3.75 0.37 2.02; H15 3.69 1.35 2.50; C16 2.67 -0.62 2.18; H17 1.76 -0.36 2.74; Ni(s) 0.01 -1.47 -0.01; Ni(s) -1.26 0.74 -0.01; Ni(s) 1.25 0.75 -0.03; Ni(s) 2.46 -1.43 0.28; Ni(s) 5.02 -1.45 0.12; Ni(s) 3.72 0.75 0.07"}}, "doubts": ["Some of these results are doubtful; see the notes after them."], "notes_on_the_results": {"doubts": ["On a rigid slab the saddle has no imaginary mode, so its lowest one is left out of the rates."]}, "run_times": ["a search for a fragment's poses with the learned potential PET-MAD (81 atoms): 590 s on 16 vCPUs (AMD EPYC).", "a search for a step's saddles with the learned potential PET-MAD (81 atoms): 1,927 s on 16 vCPUs (Intel Xeon).", "rev-vdW-DF2 search for a saddle and its ends in our DFT code, with the learned potential PET-MAD choosing the steps (81 atoms): 3,088 s on 16 vCPUs (Intel Xeon).", "rev-vdW-DF2 relaxation of a slab in our DFT code (64 atoms): 78 s on 16 vCPUs (AMD EPYC).", "rev-vdW-DF2 single point on a slab in our DFT code, with a search for lower electronic states, 3 runs (64 to 81 atoms): 123 to 237 s each on 16 vCPUs (AMD EPYC, Intel Xeon).", "r²SCAN+rVV10 single point on a slab in our DFT code, with a search for lower electronic states, 2 runs (64 to 81 atoms): 496 to 859 s each on 16 vCPUs (AMD EPYC).", "optB88-vdW single point on a slab in our DFT code, with a search for lower electronic states, 2 runs (64 to 81 atoms): 205 to 463 s each on 16 vCPUs (AMD EPYC, Intel Xeon).", "RPBE single point on a slab in our DFT code, with a search for lower electronic states, 2 runs (64 to 81 atoms): 172 to 187 s each on 16 vCPUs (AMD EPYC, Intel Xeon).", "searches for saddles and their ends with a learned potential, and not DFT (81 atoms): 8 s on one shared H100.", "rev-vdW-DF2 force constants of an adsorbate by finite differences in our DFT code, 3 runs (81 atoms): 713 to 2,454 s each on 16 vCPUs (AMD EPYC, Intel Xeon)."]}